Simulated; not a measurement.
{"formula": "GdAlO3", "space_group": "Imma", "property": "phonon spectrum", "method": {"name": "harmonic phonons by finite displacements in r²SCAN", "program": "Our DFT code for the forces and phonopy 4.13 for the interpolation, with our own scripts for the force constants and sums", "known_error": "In our tests of r²SCAN, 11 of 136 crystals with a measured structure had an imaginary mode, and in 7 crystals whose lowest mode was at 20i to 73i cm⁻¹, VASP's lay within 9 cm⁻¹ of it."}, "notes": ["The force constants are from frozen waves at 5 distinct wavevectors, on a superlattice that is at least 10 Å across.", "The LO–TO splitting is from Born charges and ε∞ found by perturbation theory in our DFT code with PBEsol, on the crystal as relaxed in PBEsol, so the longitudinal modes and the highest frequency are less sure than the rest.", "The zone's boundary is listed only where a wave doubles the cell.", "The dispersion's lines are in the reciprocal axes of the conventional cell, and run from Γ up to the wave that doubles the primitive cell. A point with * is interpolated, which is least sure for the lowest branches, and can make a real mode imaginary. At ζ = 0 the longitudinal modes have their shift for that direction. A mode with * that lies below the lowest calculated one may be the interpolation's own error.", "A negative frequency is an imaginary one.", "Wavevectors q are in the reciprocal axes of the conventional cell. After ≡ comes the shortest equivalent one.", "The remaining notes are on the crystal's structure and ground state.", "The gap in r²SCAN is typically 20 to 30% too narrow, by our tests.", "r²SCAN can choose the wrong magnetic order, or give one to a crystal that really has none."], "caution": "Some of these results are doubtful; see the notes after them.", "values": {"has_imaginary_modes": true, "most_imaginary_frequency_cm-1": -84, "most_imaginary_at": "q = (0, 0, 1) ≡ (0, 1, 0)", "highest_frequency_cm-1": 776, "optical_frequencies_at_gamma_cm-1": [83, 102, 138, 141, 156, 173, 194, 221, 298, 326, 352, 424, 430, 436, 466, 480, 484, 488, 503, 508, 511, 515, 536, 646, 658, 706, 774], "frequencies_at_zone_boundary_cm-1": {"q = (0, 0, 1) ≡ (0, 1, 0)": [-84, 79, 105, 114, 143, 165, 169, 250, 253, 301, 302, 355, 358, 380, 386, 409, 428, 429, 433, 434, 511, 548, 564, 580, 612, 650, 655, 662, 686, 755], "q = (0, 1/2, 1/2)": [62, 104, 107, 107, 120, 128, 192, 216, 233, 257, 274, 284, 368, 380, 391, 420, 423, 468, 473, 478, 481, 485, 578, 589, 596, 598, 616, 626, 771, 772], "q = (1/2, 0, 1/2)": [85, 100, 102, 108, 115, 154, 231, 232, 246, 337, 346, 359, 360, 366, 372, 393, 403, 415, 426, 456, 496, 539, 543, 570, 634, 655, 657, 686, 694, 730], "q = (1/2, 1/2, 0)": [88, 88, 105, 105, 135, 135, 209, 209, 249, 249, 356, 356, 362, 362, 411, 411, 427, 427, 475, 475, 506, 506, 581, 581, 584, 584, 620, 620, 763, 763]}, "dispersion_cm-1": {"(ζ, 0, 0)": {"ζ = 0": [0, 0, 0, 83, 102, 138, 156, 173, 194, 221, 247, 304, 326, 352, 424, 430, 466, 480, 484, 488, 503, 508, 511, 515, 536, 575, 646, 706, 737, 774], "ζ = 1/2*": [77, 81, 112, 122, 127, 145, 215, 231, 259, 265, 285, 353, 364, 398, 404, 416, 418, 427, 456, 496, 497, 507, 538, 580, 603, 608, 631, 632, 752, 757], "ζ = 1": [-84, 79, 105, 114, 143, 165, 169, 250, 253, 301, 302, 355, 358, 380, 386, 409, 428, 429, 433, 434, 511, 548, 564, 580, 612, 650, 655, 662, 686, 755]}, "(0, ζ, 0)": {"ζ = 0": [0, 0, 0, 83, 102, 138, 141, 156, 173, 221, 264, 298, 326, 352, 430, 436, 466, 480, 484, 488, 500, 503, 511, 515, 536, 596, 658, 706, 720, 774], "ζ = 1/2*": [-82, 81, 109, 118, 119, 136, 156, 193, 217, 233, 297, 307, 361, 381, 404, 433, 433, 437, 457, 465, 507, 537, 550, 551, 553, 614, 654, 695, 704, 772], "ζ = 2/3*": [-86, 89, 108, 110, 134, 156, 160, 217, 242, 252, 308, 321, 377, 383, 394, 415, 425, 431, 448, 450, 509, 543, 559, 565, 580, 627, 652, 690, 692, 766], "ζ = 1": [-84, 79, 105, 114, 143, 165, 169, 250, 253, 301, 302, 355, 358, 380, 386, 409, 428, 429, 433, 434, 511, 548, 564, 580, 612, 650, 655, 662, 686, 755]}, "(0, 0, ζ)": {"ζ = 0": [0, 0, 0, 83, 102, 138, 141, 156, 173, 194, 285, 298, 326, 352, 424, 436, 438, 480, 484, 488, 503, 508, 511, 515, 536, 646, 647, 658, 761, 774], "ζ = 1/2*": [56, 92, 104, 106, 126, 139, 198, 226, 230, 254, 277, 320, 352, 365, 376, 420, 441, 456, 456, 480, 488, 495, 547, 588, 601, 603, 632, 645, 764, 767], "ζ = 1": [-84, 79, 105, 114, 143, 165, 169, 250, 253, 301, 302, 355, 358, 380, 386, 409, 428, 429, 433, 434, 511, 548, 564, 580, 612, 650, 655, 662, 686, 755]}}, "density_of_states": {"bin_width_cm-1": 40, "percent_of_modes": [0, 2, 11, 7, 2, 6, 5, 5, 6, 6, 9, 8, 7, 5, 5, 7, 4, 1, 4, 2], "percent_imaginary": 0.4}, "mean_frequency_cm-1": null, "zero_point_energy_meV_per_atom": null, "vibrational_entropy_J_per_K_mol_atoms": null, "isochoric_heat_capacity_J_per_K_mol_atoms": null}, "structure": {"cell": {"a": 5.238, "b": 7.44, "c": 5.287}, "sites": [["Gd", "4e", 0, 0.25, 0.4908], ["Al", "4a", 0, 0, 0], ["O", "4e", 0, 0.25, 0.9221], ["O", "8g", 0.25, 0.0424, 0.25]], "relaxed_in": "r²SCAN", "starting_structure": "a guess, made by putting other elements into another crystal's structure, and relaxing or resizing it with learned potentials"}, "ground_state": {"method": "r²SCAN", "program": "our DFT code", "energy_above_hull_meV_per_atom": 10, "magnetic_order": "antiferromagnetic"}, "notes_on_the_results": {"notes": ["There are imaginary modes at 1 of the 5 wavevectors that were calculated. The lowest calculated mode is 84i cm⁻¹ at the zone-boundary point q = (0, 0, 1) ≡ (0, 1, 0). It has 56% of its kinetic energy on Gd and 44% on O. O moves furthest. So the crystal would distort at 0 K, unless zero-point motion prevents it. Heat can make such a structure stable, which harmonic phonons can't show.", "The optical frequencies at Γ are without the shift of the longitudinal modes, which takes none above the highest.", "The sums over the modes don't count as values, since they need every mode to be real. With every imaginary mode, which is 0.4% of all, taken as a real one of the same size, the sums over the zone give a mean frequency of 389 cm⁻¹, a zero-point energy of 72.3 meV per atom, and at 298 K an entropy of 17.8 and a heat capacity of 18.3 J/(K·mol of atoms).", "The forces are those of its calculated antiferromagnetic order at 0 K.", "The remaining notes are on the crystal's structure and ground state.", "The crystal lies 10 meV per atom above another structure of this formula, a measured one (COD 2014561) in space group Pnma."]}, "run_times": {"this_property": ["Our DFT code, r²SCAN single point, 13 runs (10 atoms, 128 k-points, spin-polarised): 23 to 37 s each on 4 vCPUs (AMD EPYC), summing to 6.6 min.", "Our DFT code, r²SCAN single point, 33 runs (20 atoms, 64 k-points, spin-polarised): 15 to 21 s each on 16 vCPUs, summing to 9.5 min.", "Our DFT code, PBEsol single point, 2 runs (10 atoms, spin-polarised): 11 s (108 k-points) and 16 s (7×7×7 k-mesh) on 4 vCPUs (AMD EPYC).", "Our DFT code, PBEsol relaxation (10 atoms, 108 k-points, spin-polarised, 5 steps): 14 s on 4 vCPUs (AMD EPYC).", "Our DFT code, PBEsol single point with band energies, 2 runs (10 atoms, 7×7×7 k-mesh, spin-polarised): 18 s (bands at 27 k-points) and 25 s (bands at 96 k-points) on 4 vCPUs (AMD EPYC).", "Our DFT code, PBEsol DFPT permittivity and Born charges with their ground state (10 atoms, 108 k-points, further k-points of its own for the field's response, spin-polarised): 21 s on 16 vCPUs (AMD EPYC).", "phonopy, phonon spectrum and thermal properties from given force constants (10 atoms): 3 s on 4 vCPUs (Intel Xeon).", "phonopy, phonon density of states from given force constants (10 atoms): 2 s on 4 vCPUs (Intel Xeon).", "phonopy, phonon dispersion from given force constants (10 atoms): 2 s on 4 vCPUs (Intel Xeon).", "Together these used 3.2 vCPU-hours."]}}